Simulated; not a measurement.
{"formula": "CoRh2O4", "space_group": "Fd-3m", "property": "effective masses", "method": {"name": "r²SCAN+U without spin–orbit coupling or phonons, as the bare bands' conductivity masses, averaged over each edge's carriers at 300 K", "program": "The DFT code and BoltzTraP2 26.3.1"}, "notes": ["The distance to the next band is the least at one k-point, among the states within 0.1 eV of the edge.", "The moments are held in their order, which a real crystal may have lost at 300 K. Another order, even of nearly the same energy, can halve or double a heavy mass.", "These masses can depend strongly on the U, and with the same U two codes differed by a quarter in one of our tests. Real carriers in such a crystal may hop as small polarons, which are left out.", "The remaining notes are on the crystal's structure and ground state.", "In our tests on oxides, the gap in r²SCAN with a U missed measured ones by 0.5 eV on average, and was about as often too wide as too narrow.", "r²SCAN+U can choose the wrong magnetic order, or give one to a crystal that really has none."], "caution": "Some of these results are doubtful; see the notes after them.", "values": {"electron_mass_mₑ": 0.58, "electron_density_of_states_mass_mₑ": 1.3, "effective_density_of_conduction_states_at_300_K_per_cm3": 3.7e+19, "conduction_bottom_at": "X", "distance_to_the_next_conduction_band_of_its_spin_eV": 0.35, "hole_mass_mₑ": 5.1, "hole_density_of_states_mass_mₑ": 22, "effective_density_of_valence_states_at_300_K_per_cm3": 2.6e+21, "valence_top_at": "W", "distance_to_the_next_valence_band_of_its_spin_eV": 0.0}, "structure": {"origin_choice": 2, "cell": {"a": 8.528}, "sites": [["Co", "8a", 0.125, 0.125, 0.125], ["Rh", "16d", 0.5, 0.5, 0.5], ["O", "32e", 0.26, 0.26, 0.26]], "relaxed_in": "r²SCAN+U (U = 2.3 eV on Co)", "starting_structure": "a calculated one from the Materials Project"}, "ground_state": {"method": "r²SCAN+U", "program": "dft", "energy_above_hull_meV_per_atom": 0, "magnetic_order": "antiferromagnetic"}, "notes_on_the_results": {"notes": ["The valence band comes within 0.02 eV of its top at X too.", "The gap of these bands, 1.28 eV, is well under HSE06's, 2.72, but HSE06 can overstate the gaps of such compounds, so either may be the nearer."], "on_the_method": {"known_error": "We have no test on magnets or on bands as narrow as its holes', whose masses depend strongly on the functional and the U, and whose real carriers often hop as small polarons."}}, "run_times": {"this_property": ["r²SCAN+U single point with band energies, 2 runs (14 atoms, 6×6×6 k-mesh, spin-polarised): 22 s (bands at 20 k-points) and 27 s (bands at 1 k-point) on 4 vCPUs (AMD EPYC).", "r²SCAN+U single point with band energies, 5 runs (14 atoms, 6×6×6 k-mesh, spin-polarised): from 12 s (bands at 61 k-points) to 63 s (bands at 320 k-points) on 16 vCPUs (AMD EPYC), summing to 2.8 min.", "BoltzTraP2, band interpolation and Boltzmann transport (14 atoms, 16 bands, 266 irreducible k-points): 17 s on 4 vCPUs (AMD EPYC).", "Together these used 49 vCPU-minutes."]}}